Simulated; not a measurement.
{"fragment": "Ru(CO)5", "formula": "RuC5O5", "face": "RuAl(110)", "about": "Part of a network of reactions for the thermal atomic layer deposition of RuAl on itself. The slab was cut from the crystal at rev-vdW-DF2's lattice (a = 2.993 Å), and is 6.3 Å thick, with its lowest 50% of atoms held and Al and Ru outermost. In rev-vdW-DF2 its surface energy is 42% above that of the lowest face that was tried, (100), at chemical potentials midway between those of the film's equilibria with its two neighbouring solids. In rev-vdW-DF2's tests of this slab with Cl, CO and an adatom, a finer k-mesh than the energies' moved an energy of adsorption by up to 0.007 eV (0.4%), a wider cell (where the site was the same) by 0.01 eV (0.6%), and more held layers by 0.05 eV (2.7%), where the percentages are of those energies' mean size. The clean slab has no moment in rev-vdW-DF2, but r²SCAN+rVV10 has a magnetic state that is 1 meV an atom lower, which isn't used.", "method": "Plane-wave PAW DFT. rev-vdW-DF2 made the structures and vibrations, from starts that learned potentials proposed, and r²SCAN+rVV10, optB88-vdW and RPBE are single points on those structures. optB88-vdW is close kin to rev-vdW-DF2, so their agreement shows little, and RPBE has no dispersion, so it binds large fragments too weakly. A star marks what is adsorbed. Each fragment is alone in its cell on a clean face, where a film that grows is crowded and rough. Energies are electronic, with no zero-point energy unless they say so. The slab is Al56Ru56, with its lowest 56 atoms held, in a cell of 1.77 nm² by 27.5 Å, with a dipole correction. Its k-mesh is 2×2 shifted for structures and 3×3 shifted for energies, which are extrapolated from a Gaussian smearing of 0.2 eV. Each energy had a search for lower electronic states. rev-vdW-DF2's also tested for a magnet, and the other methods have spin only where it found one. Free molecules and solids were relaxed in rev-vdW-DF2 too, in cells and meshes of their own, and each method has one cutoff for them and the slab. Atoms count as bonded within 1.22 times the sum of their covalent radii plus 0.1 Å, and hollows of different stacking aren't told apart. Wavenumbers are with the slab held still, so by the reduced mass the stretch of a bond to one of its atoms is too low, by up to about half where that atom is much the lighter.", "search": "The learned potential PET-MAD relaxed 112 starts, which were made by bringing the free molecule down onto the face, so a form that lies behind a barrier isn't among them. It then tried 96 changes to the lowest. Another learned potential relaxed 144 more starts. DFT relaxed 5 of the proposed structures.", "known_errors": ["Against 9 binding energies of H, O and small molecules on Ru, Rh and Ir, derived from measurements, the mean absolute error was 0.33 eV (29% of the mean size) in rev-vdW-DF2, 0.49 (43%) in r²SCAN+rVV10, 0.33 (29%) in optB88-vdW and 0.29 (25%) in RPBE. In rev-vdW-DF2, all of them were too strong. RPBE's error is mostly that of NH₃ and two alkanes, which it binds too weakly or not at all. In rev-vdW-DF2, 7 differences between them of over 0.2 eV (0.61 on average) were 25% off, and 100% had the right sign. So rev-vdW-DF2 missed our pass mark (0.2 eV and 25%, with differences under 50% off and 85% right in sign). Trends between faces are barely tested. No measured case had a halogen, a precursor or a large ligand, or was on Mo or a compound.", "In all 26 whole reactions that were checked against tabulated enthalpies (of metal halides, carbonyls and RuO₄), all four methods put the way from the gaseous precursor to the film too far uphill, by a mean 1.6 to 1.9 eV a molecule (47% to 57% of the mean size). Their spread doesn't show this error, and how it's shared among the steps is unknown.", "A random 75 early fragments were searched again, about three times as hard and from another seed. In rev-vdW-DF2 that found a state over 0.1 eV lower (3% of a mean formation energy) in 6 of them, by at most 0.8 eV. The larger ones among them had had about 50 to 65 starts on PET-MAD, where later ones have 112."], "first_starts_that_became_something_else_on_PET-MAD": {"Ru(CO)3* + 2 CO*": 43, "Ru(CO)4* + CO*": 33}, "adsorption_energy_eV": {"reaction": "Ru(CO)5(g) → Ru(CO)5*", "rev-vdW-DF2": -4.25, "r²SCAN+rVV10": -4.86, "optB88-vdW": -4.01, "RPBE": -2.15, "range": "2.71 eV, 71% of their mean size (0.85 eV without RPBE)", "signs": "agree"}, "formation_energy_eV": {"reaction": "Ru(solid) + 5 CH4(g) + 5 H2O(g) → Ru(CO)5* + 15 H2(g)", "rev-vdW-DF2": 6.09, "r²SCAN+rVV10": 6.86, "optB88-vdW": 5.83, "RPBE": 8.26, "range": "2.43 eV, 36% of their mean size (1.03 eV without RPBE)", "signs": "agree"}, "desorption": {"about": "Whole, by detailed balance with an ideal gas, assuming that every collision sticks with no barrier, on 15 sites a nm². It may react sooner. The adsorbate's atoms vibrate harmonically on a rigid slab, with imaginary modes and those under 50 cm⁻¹ raised to that, which understates the entropy of what is loosely bound.", "°C": [200, 300, 400], "rev-vdW-DF2_zero_point_change_on_adsorbing_eV": -0.06, "free_energy_of_adsorption_at_10_Pa_eV": {"rev-vdW-DF2": [-2.79, -2.48, -2.17], "r²SCAN+rVV10": [-3.4, -3.09, -2.79], "optB88-vdW": [-2.55, -2.23, -1.93], "RPBE": [-0.69, -0.38, -0.07]}, "log10_rate_constant_per_s": {"rev-vdW-DF2": [-26.0, -18.1, -12.6], "r²SCAN+rVV10": [-32.6, -23.5, -17.2], "optB88-vdW": [-23.4, -16.0, -10.8], "RPBE": [-3.6, 0.3, 3.1], "range": [29.0, 23.8, 20.3], "range_without_RPBE": [9.2, 7.5, 6.4]}}, "in_rev-vdW-DF2": {"bonded": "Ru to 2 Al and 2 Ru; C to 1 Al and 2 Ru (×3); O to 1 Ru (×3)", "bonds_to_the_slab_Å": {"Ru1–Al(s)": [2.65, 2.71], "Ru1–Ru(s)": [2.82, 2.92], "C4–Ru(s)": [2.05, 2.23], "C4–Al(s)": [2.47], "O5–Ru(s)": [2.29], "C6–Ru(s)": [2.1, 2.13], "C6–Al(s)": [2.24], "O7–Ru(s)": [2.24], "C8–Ru(s)": [2.0, 2.4], "C8–Al(s)": [2.41], "O9–Ru(s)": [2.26]}, "own_bonds_Å": {"Ru1–C2": 1.92, "C2–O3": 1.15, "Ru1–C4": 2.18, "C4–O5": 1.23, "Ru1–C6": 2.19, "C6–O7": 1.25, "Ru1–C8": 2.15, "C8–O9": 1.23, "Ru1–C10": 1.92, "C10–O11": 1.15}, "bader_charge_e": -2.16, "bader_charges_e": {"Ru1": 0.35, "C2": 0.97, "O3": -1.09, "C4": 0.4, "O5": -1.07, "C6": 0.2, "O7": -1.04, "C8": 0.38, "O9": -1.08, "C10": 0.92, "O11": -1.11}, "work_function_eV": {"clean": 4.91, "with_it": 5.34}, "d_band_centre_of_the_bonded_atoms_when_clean_eV": -0.83, "largest_move_of_a_slab_atom_Å": 0.25, "wavenumbers_cm-1": "42 54 59 84 102 120 135 143 157 161 227 244 254 271 285 310 317 339 363 378 381 407 430 448 457 519 529 542 1436 1487 1526 1976 2022", "poses_and_their_eV_above_it_on_the_structures_mesh": [["Ru to 2 Al and 2 Ru; C to 1 Al and 2 Ru (×3); O to 1 Ru (×3)", 0.0], ["no bond to the slab", 3.75]], "structure_Å": "Ru1 0.00 0.00 2.07; C2 -0.17 -0.67 3.85; O3 -0.26 -1.04 4.94; C4 2.07 -0.53 1.63; O5 3.10 -0.36 2.28; C6 -0.40 -2.08 1.50; O7 -0.80 -3.02 2.22; C8 -2.02 0.62 1.63; O9 -3.10 0.41 2.20; C10 0.52 1.71 2.76; O11 0.82 2.70 3.28; Al(s) 1.18 1.00 -0.08; Al(s) -1.33 -0.87 -0.14; Ru(s) -1.32 1.71 0.11; Ru(s) 1.22 -1.74 0.21; Ru(s) 3.59 -0.02 0.07; Ru(s) -1.22 -3.42 0.05; Ru(s) -3.74 0.03 0.07"}, "doubts": ["Some of these results are doubtful; see the notes after them."], "notes_on_the_results": {"doubts": ["It has a pose 0.69 eV lower in rev-vdW-DF2 that counts as broken, though its Ru–O distance is only 2.41 Å, so its energy depends on where a bond is taken to end.", "In DFT 3 of its 5 starts didn't stay whole, and the lowest of those became Ru(CO)3* + 2 CO*, so this minimum may be a high and short-lived one, whose energy is no guide to how strongly the face binds it."]}, "run_times": ["a search for a fragment's poses with the learned potential PET-MAD (123 atoms): 2,517 s on 16 vCPUs (Intel Xeon).", "relaxations with a learned potential, and not DFT (123 atoms): 80 s on one shared H100.", "rev-vdW-DF2 relaxation of a slab, 6 runs (112 to 123 atoms): 59 to 1,547 s each on 16 vCPUs (AMD EPYC, Intel Xeon).", "rev-vdW-DF2 single point on a slab, with a search for lower electronic states, 3 runs (112 to 123 atoms): 66 to 574 s each on 16 vCPUs (AMD EPYC, Intel Xeon).", "r²SCAN+rVV10 single point on a slab, with a search for lower electronic states, 2 runs (112 to 123 atoms): 235 to 587 s each on 16 vCPUs (AMD EPYC, Intel Xeon).", "optB88-vdW single point on a slab, with a search for lower electronic states, 2 runs (112 to 123 atoms): 145 to 191 s each on 16 vCPUs (Intel Xeon).", "RPBE single point on a slab, with a search for lower electronic states, 2 runs (112 to 123 atoms): 84 to 146 s each on 16 vCPUs (Intel Xeon).", "rev-vdW-DF2 force constants of an adsorbate by finite differences in the DFT code, 2 runs (123 atoms): 940 to 1,091 s each on 16 vCPUs (AMD EPYC)."]}